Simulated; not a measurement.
{"material": "amorphous Sb₂₂Ge₁₄Se₆₄", "nominal_atomic_percent": {"Ge": 14.0, "Sb": 22.0, "Se": 64.0}, "how_its_cells_were_made": "A learned potential (a NEP) cooled 6 melts of about 100 atoms (starting temperature 1200 K) at 0.7 K/ps, under 0.3 GPa, and another, PET-MAD, annealed them. VASP, in r²SCAN+rVV10 without spin, then relaxed each glass's atoms and volume at 0 K. The melts were cooled under a load, which was chosen to bring six trial glasses near their measured densities. So fast a quench leaves more disorder than a real glass has, and the composition may really crystallise or unmix.", "cell": "Number 5 of 6. One cell's values scatter about the glass's.", "atoms_in_the_cell": {"Ge": 14, "Sb": 22, "Se": 64}, "structure": {"method": "A learned potential's quench, last relaxed in r²SCAN+rVV10 by our DFT code.", "cubic_cell_side_angstrom": 14.496, "positions_angstrom": {"Ge": [[8.08, 12.06, 11.45], [3.91, 14.34, 7.94], [10.35, 3.3, 7.54], [2.27, 9.28, 6.12], [8.23, 9.8, 9.29], [2.97, 13.66, 1.32], [13.42, 4.41, 5.34], [12.95, 10.63, 3.03], [13.58, 11.3, 6.04], [13.78, 2.26, 11.93], [13.7, 3.68, 8.76], [12.36, 10.02, 0.07], [12.89, 4.83, 1.8], [1.37, 2.05, 6.58]], "Sb": [[2.85, 5.56, 5.95], [6.81, 9.97, 1.59], [11.37, 10.62, 11.45], [2.33, 5.65, 1.8], [10.43, 2.18, 11.88], [10.14, 7.69, 2.39], [1.46, 7.19, 10.81], [1.0, 10.49, 12.09], [11.01, 14.28, 6.03], [14.31, 0.1, 0.62], [5.38, 3.2, 12.26], [3.1, 10.18, 2.94], [5.72, 3.87, 2.42], [8.31, 7.07, 5.87], [6.21, 13.18, 14.38], [8.03, 5.01, 10.4], [7.3, 0.5, 3.35], [5.17, 7.01, 12.1], [3.61, 12.88, 10.94], [5.58, 2.8, 5.95], [9.96, 2.54, 1.41], [9.46, 10.58, 6.22]], "Se": [[1.05, 1.33, 13.17], [12.27, 12.51, 7.59], [6.02, 0.59, 7.17], [7.85, 2.63, 4.75], [12.27, 9.54, 5.01], [5.49, 5.39, 6.1], [11.38, 3.2, 5.41], [8.76, 12.99, 5.52], [6.54, 2.95, 9.96], [2.64, 7.7, 0.13], [13.98, 9.1, 1.52], [1.07, 12.57, 10.54], [7.11, 9.75, 7.26], [3.86, 3.94, 0.62], [0.65, 3.73, 10.6], [9.82, 0.36, 2.84], [3.34, 0.83, 10.02], [9.9, 8.04, 9.41], [8.44, 9.28, 4.24], [10.15, 0.77, 14.03], [0.69, 7.53, 13.33], [4.19, 2.3, 3.88], [13.96, 1.5, 7.87], [9.85, 12.12, 12.99], [13.22, 11.71, 13.05], [3.81, 10.89, 5.34], [3.21, 7.59, 7.56], [4.98, 8.4, 2.52], [0.65, 10.35, 7.5], [0.66, 3.0, 4.52], [4.66, 12.73, 2.61], [4.04, 14.49, 13.86], [4.49, 12.15, 8.51], [12.48, 2.54, 2.25], [9.26, 5.74, 3.84], [6.72, 13.9, 11.82], [14.29, 12.34, 4.0], [5.48, 10.71, 13.91], [3.57, 5.05, 11.58], [11.15, 11.34, 1.65], [11.11, 5.84, 0.63], [10.6, 7.74, 7.19], [7.07, 9.89, 11.34], [1.64, 0.84, 2.31], [0.41, 4.49, 0.58], [12.36, 0.69, 10.89], [6.33, 6.86, 9.76], [14.28, 5.49, 7.28], [1.17, 12.3, 0.56], [7.15, 4.88, 13.08], [8.16, 7.95, 0.66], [3.45, 8.83, 10.92], [9.14, 12.06, 9.34], [13.28, 6.15, 3.76], [2.33, 14.43, 6.14], [1.52, 8.26, 4.15], [11.34, 8.55, 13.07], [3.01, 3.45, 7.64], [9.8, 1.02, 7.98], [11.5, 4.3, 9.34], [12.24, 3.76, 12.9], [8.33, 4.51, 7.51], [6.87, 1.93, 1.13], [14.14, 9.06, 10.4]]}}, "density": {"method": "The volume that VASP's r²SCAN+rVV10 gave after the learned potential's quench.", "known_error": "It was about 4% under the measured density in 32 chalcogenide glasses and films.", "g_per_cm3": 4.77}, "thermal_conductivity": {"method": "Calculated by the harmonic theory of Allen and Feldman, in r²SCAN+rVV10 without spin, by our plane-wave PAW DFT code. That relaxed the cell's atoms again at its volume, to 0.003 eV/Å, and found its force constants by perturbation theory, at 300 eV and Γ. They were interpolated to 4×4×4 wavevectors, with the long-ranged forces of the Born charges. A mode's diffusivity sums its couplings to the others by the heat flux, and we gave that sum's delta function a Gaussian's standard deviation of 0.36 meV, which is four spacings of the lower half of the modes. The modes have Bose–Einstein statistics, and the structure is frozen at every temperature. Anharmonicity, the long free paths of sound waves, any electrons' heat and a film's interfaces are left out.", "known_error": "It usually reads low, and it failed its check on changes. For about 35 chalcogenide glasses and films at room temperature, it gave a median of about 0.75 of the measured value, and 0.6 to 1.15 for eight in ten. Most bulk selenides read about 0.7, as did Ge₂Sb₂Te₅, the best-measured film, while one laboratory's films and two Te-rich glasses mostly read high. It followed the changes among bulk Ge–Ga–Se glasses, but among like tellurides it did worse than assuming none. Other temperatures are unchecked, and many such glasses soften or crystallise below 600 K.", "at_300_k_w_per_m_k": 0.146, "along_x_y_and_z_at_300_k_w_per_m_k": [0.148, 0.128, 0.163], "by_temperature_w_per_m_k": {"100 K": 0.133, "150 K": 0.141, "200 K": 0.144, "250 K": 0.145, "300 K": 0.146, "400 K": 0.147, "500 K": 0.148, "600 K": 0.148}}, "dielectric_response": {"method": "Perturbation theory in r²SCAN+rVV10 by our DFT code, on one shifted k-point, with the ions' part from the harmonic modes at Γ. One soft mode can dominate that part in a cell.", "known_error": "These weren't checked against measurements, and defect levels in a quenched cell's gap can inflate them. In 99 chalcogenide cells the electronic constant was a median 6% above that of a method in VASP, and the static one 9%.", "electronic_dielectric_constant": 8.43, "static_dielectric_constant": 15.5, "mean_born_charges_e": {"Ge": 2.56, "Sb": 2.9, "Se": -1.56}}, "run_times": ["r²SCAN+rVV10 relaxation, perturbation theory with a field and Allen–Feldman sums in our DFT code (100 atoms): 1,020 s on 16 vCPUs (AMD EPYC)."]}